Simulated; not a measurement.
{"material": "amorphous Ge₀.₉Ti₀.₁O₂ on GaN", "family": "amorphous insulators on GaN and silicon carbide", "design": {"channel": "GaN", "host": "Ge", "guest": "Ti", "share": 0.1, "nitrogen": 0}, "what": "one cell of amorphous Ge₀.₉Ti₀.₁O₂", "formula": "Ti4Ge34O76", "method": "Quenched from the melt with the learned potential PET-MAD, which also gave the vibrations, and relaxed with its cell in r²SCAN (our DFT code). The gap with vibrations is from one snapshot, so its difference from the gap at rest is noisy. A gap is at Γ. It passes over one filled level for every 20 anions, and up to as many empty ones that are spread over fewer than ten atoms. The optical permittivity is from r²SCAN in VASP.", "check_against_measurements": {"summary": "Barriers for holes were compared with 18 photoemission values from three groups, mostly of simple oxides on GaN. A change of insulator within one group's values was 0.63 eV off, against 1.03 eV for predicting no change, but among the metal oxides alone it was hardly better than predicting no change. Barriers for electrons failed the same check (1.6 eV off, no better than no change), and oxynitrides, the interface's own dipole and the other properties are unchecked.", "properties": {"barrier for holes": {"bar": "missed, with an error in a change of 0.63 eV, where 0.5 was allowed and predicting no change gives 1.03", "least_change_taken_as_resolved": "0.65 eV"}}, "failed": {"barrier for electrons": "an error in a change of 1.63 eV, against a bar of 0.50 and 1.60 for predicting no change"}}, "known_limit": "Against 12 measured cases on GaN and SiC, ten of this method's conduction edges were within about 0.8 eV, as often high as low. MgO's was about 3 eV too low, and that of an oxide of Al and Ti 1.5 eV too high. So a change in the barrier for electrons between insulators was no better than predicting none.", "caveats": ["By our own rule, a cell is partly crystallised if its cations' strongest Bragg peak is over half a perfect crystal's. Glassy ones have 0.15 to 0.4 of it, and some lie between.", "The hybrid's gaps of these glasses can miss those of real films by about 2 eV either way. Silica's is 9.9 eV against a measured 8.9 (Afanas'ev and Stesmans, 2000), and MgO's barriers on GaN are 2.3 eV for holes and 0.1 for electrons, against a measured 1.2 and 2.8 (Supardan and colleagues, 2019)."], "quench_ps": 14.4, "partly_crystallised": false, "density_g_cm3": 3.537, "optical_permittivity_zz": 2.77, "gap_ev": {"r2scan": 3.599, "hse06": 4.783, "dielectric_dependent_pbe0": 6.708, "dielectric_dependent_pbe0_with_vibrations": 6.562}, "cations": {"Ge": {"anions_around": 4.059, "median_bond_angstrom": 1.748}, "Ti": {"anions_around": 4.75, "median_bond_angstrom": 1.852}}, "largest_force_left_ev_angstrom": 0.053, "structure_from_learned_potential": {"lattice_angstrom": [[12.251, 0.0, 0.0], [0.0, 12.251, 0.0], [0.0, 0.0, 12.251]], "sites_fractional": [["O", 0.7717, 0.8789, 0.7808], ["O", 0.9554, 0.279, 0.6598], ["O", 0.1268, 0.7307, 0.5527], ["O", 0.9758, 0.8232, 0.8671], ["Ge", 0.1483, 0.6186, 0.6484], ["Ge", 0.0482, 0.1935, 0.4522], ["Ge", 0.6731, 0.3303, 0.7063], ["Ge", 0.0201, 0.0759, 0.2136], ["O", 0.8872, 0.7448, 0.1928], ["O", 0.0244, 0.6291, 0.3773], ["O", 0.5644, 0.2755, 0.6391], ["Ge", 0.9567, 0.2465, 0.0081], ["O", 0.0026, 0.8536, 0.3867], ["O", 0.2994, 0.8902, 0.0641], ["O", 0.8602, 0.0648, 0.6705], ["Ti", 0.4788, 0.1558, 0.6143], ["Ge", 0.0937, 0.9051, 0.8585], ["O", 0.5073, 0.8001, 0.0353], ["O", 0.2085, 0.3355, 0.1734], ["Ge", 0.7197, 0.0162, 0.0597], ["O", 0.0505, 0.352, 0.0145], ["Ge", 0.8975, 0.2823, 0.7889], ["O", 0.2629, 0.6204, 0.7306], ["Ge", 0.8486, 0.8743, 0.8978], ["O", 0.3692, 0.5044, 0.1508], ["O", 0.4155, 0.0557, 0.9425], ["Ge", 0.1691, 0.9199, 0.1066], ["O", 0.914, 0.4232, 0.8256], ["O", 0.4101, 0.2113, 0.1197], ["O", 0.7598, 0.2474, 0.7833], ["O", 0.9995, 0.1124, 0.3467], ["O", 0.7932, 0.7568, 0.9796], ["O", 0.6567, 0.4654, 0.3077], ["Ge", 0.7503, 0.6329, 0.9011], ["O", 0.6236, 0.4232, 0.8076], ["O", 0.696, 0.8927, 0.1336], ["O", 0.7012, 0.9093, 0.5679], ["O", 0.6174, 0.6686, 0.8776], ["O", 0.8231, 0.626, 0.7803], ["Ge", 0.4346, 0.1215, 0.227], ["Ge", 0.7407, 0.9834, 0.6847], ["Ge", 0.3813, 0.1848, 0.9818], ["O", 0.5262, 0.0568, 0.5143], ["O", 0.2008, 0.8204, 0.8234], ["O", 0.854, 0.4667, 0.4241], ["O", 0.7373, 0.1134, 0.1617], ["O", 0.6375, 0.0699, 0.7255], ["O", 0.4622, 0.5142, 0.9395], ["Ge", 0.89, 0.6071, 0.4267], ["O", 0.2804, 0.6543, 0.9774], ["Ge", 0.5409, 0.3959, 0.9221], ["Ge", 0.2925, 0.4262, 0.2448], ["O", 0.9383, 0.9598, 0.1968], ["O", 0.1019, 0.9613, 0.9884], ["O", 0.9484, 0.4979, 0.6053], ["O", 0.8246, 0.2978, 0.9914], ["O", 0.7472, 0.2406, 0.3459], ["Ge", 0.4246, 0.8702, 0.1282], ["Ge", 0.9854, 0.8346, 0.2462], ["O", 0.4341, 0.0985, 0.7381], ["Ti", 0.5344, 0.0386, 0.8426], ["Ge", 0.2825, 0.7059, 0.843], ["O", 0.0767, 0.0129, 0.768], ["Ge", 0.9299, 0.5372, 0.7423], ["O", 0.0493, 0.6145, 0.7519], ["O", 0.6699, 0.6655, 0.168], ["O", 0.6318, 0.0631, 0.9623], ["Ge", 0.9958, 0.0233, 0.6503], ["O", 0.0702, 0.1029, 0.5601], ["O", 0.5476, 0.1753, 0.2933], ["O", 0.5556, 0.8954, 0.8297], ["Ge", 0.8944, 0.3703, 0.5625], ["Ge", 0.6052, 0.9504, 0.469], ["O", 0.8933, 0.6981, 0.5383], ["O", 0.7706, 0.6623, 0.3662], ["Ge", 0.761, 0.4086, 0.0519], ["O", 0.3636, 0.2162, 0.5379], ["O", 0.8423, 0.9834, 0.9873], ["O", 0.1786, 0.5305, 0.5395], ["O", 0.9456, 0.2938, 0.4521], ["Ge", 0.3411, 0.5287, 0.0124], ["Ge", 0.3091, 0.2356, 0.4103], ["Ti", 0.7765, 0.3818, 0.3188], ["Ge", 0.4371, 0.744, 0.3664], ["Ge", 0.7613, 0.7679, 0.1308], ["Ge", 0.5235, 0.7755, 0.8957], ["O", 0.9682, 0.1929, 0.8756], ["O", 0.5168, 0.8445, 0.4307], ["O", 0.756, 0.3884, 0.6034], ["O", 0.8222, 0.4064, 0.1814], ["Ge", 0.6546, 0.6085, 0.3019], ["O", 0.2484, 0.4354, 0.9601], ["O", 0.4165, 0.7357, 0.8154], ["Ge", 0.1887, 0.3295, 0.0324], ["O", 0.4011, 0.7804, 0.2339], ["O", 0.5278, 0.6329, 0.3586], ["O", 0.156, 0.0373, 0.1882], ["O", 0.4609, 0.2794, 0.9053], ["O", 0.3642, 0.3513, 0.3418], ["Ge", 0.9993, 0.791, 0.5157], ["O", 0.9691, 0.1731, 0.1261], ["O", 0.9763, 0.8882, 0.613], ["O", 0.33, 0.1218, 0.3233], ["O", 0.3117, 0.7, 0.4194], ["Ti", 0.1809, 0.6166, 0.4171], ["O", 0.7898, 0.5381, 0.9976], ["O", 0.6891, 0.0007, 0.3617], ["Ge", 0.68, 0.1254, 0.2927], ["O", 0.477, 0.9918, 0.1815], ["O", 0.1684, 0.2607, 0.4196], ["O", 0.2394, 0.21, 0.9729], ["O", 0.1105, 0.8094, 0.1796], ["O", 0.6216, 0.3852, 0.0416], ["O", 0.213, 0.5219, 0.3132]]}, "structure_after_r2scan": {"lattice_angstrom": [[12.14, 0.399, 0.13], [0.399, 12.558, 0.437], [0.13, 0.437, 11.969]], "sites_fractional": [["O", 0.7941, 0.8689, 0.7778], ["O", 0.9841, 0.3338, 0.6356], ["O", 0.1404, 0.7164, 0.5629], ["O", 0.984, 0.8138, 0.9068], ["Ge", 0.1669, 0.6066, 0.6626], ["Ge", 0.0296, 0.1973, 0.442], ["Ge", 0.6807, 0.3162, 0.6822], ["Ge", 0.0245, 0.0695, 0.2101], ["O", 0.8909, 0.7495, 0.2121], ["O", 0.037, 0.629, 0.4013], ["O", 0.5728, 0.2636, 0.6209], ["Ge", 0.964, 0.2535, 0.9934], ["O", 0.0529, 0.8433, 0.366], ["O", 0.3093, 0.8835, 0.0548], ["O", 0.839, 0.0246, 0.6042], ["Ti", 0.4717, 0.1613, 0.6087], ["Ge", 0.082, 0.9045, 0.8574], ["O", 0.5175, 0.7951, 0.0487], ["O", 0.1905, 0.3587, 0.1697], ["Ge", 0.7177, 0.015, 0.0715], ["O", 0.0358, 0.3671, 0.0062], ["Ge", 0.9155, 0.2988, 0.763], ["O", 0.279, 0.6259, 0.7435], ["Ge", 0.8486, 0.8651, 0.9086], ["O", 0.3752, 0.4876, 0.136], ["O", 0.4073, 0.0618, 0.9465], ["Ge", 0.1755, 0.9197, 0.091], ["O", 0.8875, 0.4294, 0.8098], ["O", 0.3853, 0.2058, 0.1225], ["O", 0.794, 0.2371, 0.7402], ["O", 0.0002, 0.1081, 0.3439], ["O", 0.7866, 0.7526, 0.9963], ["O", 0.6761, 0.4647, 0.3334], ["Ge", 0.7491, 0.6358, 0.92], ["O", 0.6301, 0.3962, 0.7914], ["O", 0.6912, 0.892, 0.1495], ["O", 0.661, 0.8897, 0.5946], ["O", 0.6139, 0.6697, 0.8865], ["O", 0.8344, 0.645, 0.8021], ["Ge", 0.4219, 0.1122, 0.2312], ["Ge", 0.7304, 0.9674, 0.6828], ["Ge", 0.3713, 0.1896, 0.9799], ["O", 0.5115, 0.0575, 0.5154], ["O", 0.19, 0.8244, 0.8054], ["O", 0.8853, 0.4799, 0.4092], ["O", 0.7444, 0.1035, 0.1717], ["O", 0.6527, 0.069, 0.7415], ["O", 0.457, 0.4999, 0.9106], ["Ge", 0.8994, 0.6198, 0.4569], ["O", 0.3009, 0.6633, 0.9756], ["Ge", 0.5418, 0.3819, 0.9083], ["Ge", 0.2885, 0.426, 0.2376], ["O", 0.9405, 0.9631, 0.1968], ["O", 0.1169, 0.977, 0.9677], ["O", 0.9018, 0.5372, 0.5964], ["O", 0.8235, 0.2914, 0.9807], ["O", 0.7273, 0.2306, 0.3515], ["Ge", 0.4269, 0.8669, 0.136], ["Ge", 0.9963, 0.8337, 0.2355], ["O", 0.4399, 0.1029, 0.7408], ["Ti", 0.5393, 0.0447, 0.8549], ["Ge", 0.2913, 0.7233, 0.8388], ["O", 0.0098, 0.0015, 0.7724], ["Ge", 0.9228, 0.5492, 0.7416], ["O", 0.0576, 0.5832, 0.7565], ["O", 0.6817, 0.6639, 0.1954], ["O", 0.6207, 0.0744, 0.9818], ["Ge", 0.9792, 0.0154, 0.6298], ["O", 0.0389, 0.1293, 0.5732], ["O", 0.5369, 0.1638, 0.2845], ["O", 0.5766, 0.9032, 0.853], ["Ge", 0.8905, 0.3976, 0.5374], ["Ge", 0.5856, 0.9429, 0.4785], ["O", 0.9041, 0.7415, 0.532], ["O", 0.7658, 0.6636, 0.4081], ["Ge", 0.7553, 0.3937, 0.0508], ["O", 0.3433, 0.2195, 0.5432], ["O", 0.8334, 0.9753, 0.9872], ["O", 0.1983, 0.5177, 0.5587], ["O", 0.9127, 0.2893, 0.4369], ["Ge", 0.3427, 0.5273, 0.997], ["Ge", 0.2923, 0.2305, 0.4099], ["Ti", 0.7854, 0.3598, 0.3311], ["Ge", 0.4375, 0.7406, 0.3833], ["Ge", 0.7613, 0.7681, 0.151], ["Ge", 0.5254, 0.7843, 0.9042], ["O", 0.9944, 0.2154, 0.8569], ["O", 0.4953, 0.8497, 0.4397], ["O", 0.7485, 0.3897, 0.5721], ["O", 0.8134, 0.3732, 0.184], ["Ge", 0.6673, 0.6036, 0.3351], ["O", 0.2307, 0.463, 0.9521], ["O", 0.4176, 0.7771, 0.8136], ["Ge", 0.1773, 0.3531, 0.0253], ["O", 0.4005, 0.7758, 0.2456], ["O", 0.5367, 0.6333, 0.3893], ["O", 0.1616, 0.0204, 0.1858], ["O", 0.4647, 0.2706, 0.9016], ["O", 0.3558, 0.3352, 0.333], ["Ge", 0.0283, 0.7982, 0.5058], ["O", 0.9898, 0.1706, 0.1105], ["O", 0.0516, 0.9072, 0.5788], ["O", 0.3186, 0.1146, 0.3356], ["O", 0.3147, 0.6909, 0.4348], ["Ti", 0.1924, 0.607, 0.4289], ["O", 0.7826, 0.5275, 0.0111], ["O", 0.6813, 0.9921, 0.3759], ["Ge", 0.6733, 0.1179, 0.3003], ["O", 0.4653, 0.9848, 0.1892], ["O", 0.1487, 0.2635, 0.4119], ["O", 0.2329, 0.2387, 0.9628], ["O", 0.1082, 0.8064, 0.1447], ["O", 0.6163, 0.3765, 0.0341], ["O", 0.2272, 0.5257, 0.3154]]}, "run_times": ["r²SCAN and HSE06 on the channel's crystal in our DFT code (4 atoms): 11 s on 16 vCPUs (Intel Xeon).", "melt, quench and vibrations of the glass with PET-MAD, 6 runs (114 atoms): 1,868 to 2,656 s each on 4 vCPUs (AMD EPYC).", "r²SCAN relaxation of the glass in our DFT code, 6 runs (114 atoms): 169 to 753 s each on 16 vCPUs (AMD EPYC).", "levels of the glass in our DFT code, once with HSE06 and twice with dielectric-dependent PBE0, 6 runs (114 atoms): 479 to 889 s each on 16 vCPUs (AMD EPYC, Intel Xeon).", "melt and quench of the insulator on the channel with PET-MAD, 10 runs (297 atoms): 1,477 to 2,545 s each on 16 vCPUs (AMD EPYC).", "r²SCAN relaxation of the stack in our DFT code, 10 runs (387 atoms): 447 to 1,487 s each on 16 vCPUs (Intel Xeon)."]}